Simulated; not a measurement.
{"formula": "KBa4Bi3O", "space_group": "I4/mcm", "property": "relaxed structure and formation energy", "method": {"name": "r²SCAN+rVV10", "program": "dft", "known_error": "On compounds with a large volume per atom in our tests, it missed measured formation enthalpies by 0.06 eV per atom and volumes by 1.7% on average. Its competing phases and elements may have used one too. Put on one zero, their energies agreed within 0.13 meV per atom in nine of ten, but about one magnetic run in fifty ended in another state."}, "notes": ["A learned potential took the relaxation's first steps, and DFT finished it. No distortion of lower symmetry was looked for, except any that an order of spins or orbitals brings, so the crystal may be unstable against one.", "The values with spin–orbit coupling rest on a further run, with no atom moved. All the others leave it out.", "The hull is built from a list of measured and predicted phases of these elements, in the same method. Most of those were relaxed by a learned potential and then loosely by DFT, which in a few left the potential's cell as it was.", "Without spin–orbit coupling, which lowers free atoms of Tl, Pb, Bi and Po, the cohesive energy is too high.", "A label such as Bi1 counts that element's sites, in the structure's order.", "The formation energy is relative to bcc K, bcc Ba, rhombohedral Bi and O₂ molecules.", "Our list of phases has no other structure of this formula, so none was compared.", "Without spin–orbit coupling, the gap in r²SCAN+rVV10 of a compound of Pb, Bi or Po can be far wider than the real one, as it is in PbTe and Bi₂Te₃.", "With spin–orbit coupling a gap in r²SCAN+rVV10 is usually too narrow, so it needn't be nearer the real one than the gap without."], "structure": {"cell": {"a": 8.984, "c": 16.712}, "sites": [["K", "4c", 0, 0, 0], ["Ba", "16l", 0.1563, 0.6563, 0.1555], ["Bi", "4a", 0, 0, 0.25], ["Bi", "8h", 0.3794, 0.8794, 0], ["O", "4b", 0, 0.5, 0.25]], "relaxed_in": "r²SCAN+rVV10", "before_relaxation": {"source": "a measured one from the Crystallography Open Database", "space_group": "I4/mcm", "cell": {"a": 8.967, "c": 16.664}, "sites": [["K", "4c", 0, 0, 0], ["Ba", "16l", 0.156, 0.656, 0.1546], ["Bi", "4a", 0, 0, 0.25], ["Bi", "8h", 0.3773, 0.8773, 0], ["O", "4b", 0, 0.5, 0.25]]}}, "values": {"formation_energy_eV_per_atom": -1.491, "energy_above_hull_meV_per_atom": 0, "cohesive_energy_eV_per_atom": 3.75, "band_gap_eV": 1.06, "gap_is_direct": false, "least_direct_gap_eV": 1.13, "density_g_per_cm3": 6.06, "volume_Å3_per_atom": 37.47, "magnetic_order": "none", "formation_energy_with_spin_orbit_eV_per_atom": -1.482, "band_gap_with_spin_orbit_eV": 0.85, "least_direct_gap_with_spin_orbit_eV": 0.93, "dimensions_of_bonding": 3, "is_polar": false, "nearest_neighbours_Å": {"Ba–O": 2.54, "Bi–Bi": 3.06, "K–Bi": 3.58, "Ba–Bi": 3.61}, "neighbours": {"K": "6 Bi (4 at 3.58 and 2 at 4.18 Å) and 8 Ba at 4.27 Å", "Ba": "1 O at 2.54 Å, 5 Bi (2 at 3.61, 2 at 3.74 and 1 at 3.84 Å), 4 Ba (1 at 3.96, 1 at 3.97 and 2 at 4.23 Å) and 2 K at 4.27 Å", "Bi1": "8 Ba at 3.74 Å and 2 K at 4.18 Å", "Bi2": "1 Bi at 3.06 Å, 2 K at 3.58 Å and 6 Ba (4 at 3.61 and 2 at 3.84 Å)", "O": "4 Ba at 2.54 Å [OBa₄ tetrahedron, angles 103 to 113°]"}, "lowest_mixture_of_other_formulas": [{"formula": "Ba2BiO", "space_group": "I4/m", "share_of_atoms": 0.444, "formation_energy_eV_per_atom": -2.017, "structure_is_from": "our own calculations"}, {"formula": "KBaBi", "space_group": "P6_3/mmc", "share_of_atoms": 0.3, "formation_energy_eV_per_atom": -0.941, "structure_is_from": "OQMD"}, {"formula": "Ba11Bi10", "space_group": "Immm", "share_of_atoms": 0.233, "formation_energy_eV_per_atom": -1.142, "structure_is_by_analogy": true}, {"formula": "KBi", "space_group": "P2_1/c", "share_of_atoms": 0.022, "formation_energy_eV_per_atom": -0.477, "structure_is_from": "the Materials Project"}], "energy_above_that_mixture_meV_per_atom": -35}, "measured": ["Measured at an unlisted temperature: a = 8.967 Å and c = 16.664 Å (Eisenmann and Rössler, Zeitschrift für Kristallographie - New Crystal Structures 215, 349, 2000; COD 8101319). The relaxed volume is 0.7% larger. In the measured cell, the relaxed fractional coordinates put every atom within 0.03 Å of its measured place.", "Measured: volume 37.22 Å³/atom (293 K, diffraction)."], "notes_on_the_results": {"notes": ["The relaxed crystal is itself among the listed phases, one from the Materials Project, and the Materials Project or the COD lists a sample in its space group.", "No moments survive from a start with parallel spins.", "The band gap is indirect, from Γ to a point near k = (0.27, 0.27, 0). At their nearest, the two edges' k-points lie 0.26 Å⁻¹ apart. The least direct gap lies at a point near k = (0.25, 0.25, 0). Here k is in the reciprocal axes of the conventional cell."]}, "run_times": {"relaxation_and_ground_state": ["r²SCAN+rVV10 single point, 2 runs (18 atoms, 16 k-points): 15 s and 30 s (spin-polarised) on 4 vCPUs (AMD EPYC).", "r²SCAN+rVV10 relaxation, 2 runs (18 atoms): 12 s (75 k-points, 2 steps) and 18 s (16 k-points, 6 steps) on 16 vCPUs (AMD EPYC).", "r²SCAN+rVV10 single point with band energies, 3 runs (18 atoms, 16 k-points): from 11 s (bands at 15 k-points) to 14 s (bands at 31 k-points) on 16 vCPUs (AMD EPYC), summing to 38 s.", "r²SCAN+rVV10 single point with band energies (18 atoms, 16 k-points, bands at 6 k-points): 21 s on 4 vCPUs (AMD EPYC).", "r²SCAN+rVV10+SOC single point with band energies, 2 runs (18 atoms, 16 k-points): 26 s (bands at 11 k-points) and 45 s (with a search for the band edges over many further k-points) on 16 vCPUs (AMD EPYC).", "Together these used 41 vCPU-minutes."]}}